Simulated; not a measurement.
{"formula": "Ag3GaAl3", "space_group": "P6_3/m", "property": "relaxed structure and formation energy", "method": {"name": "r²SCAN", "program": "dft", "known_error": "On alloys and other crystals with few anions or none in our tests, it missed measured formation enthalpies by 0.05 eV per atom and volumes by 1.5% on average. Its competing phases and elements may have used any of our builds. Put on one zero, their energies agreed within 0.13 meV per atom in nine of ten, but about one magnetic run in fifty ended in another state."}, "notes": ["A learned potential took the relaxation's first steps, and DFT finished it. No distortion of lower symmetry was looked for, except any that an order of spins or orbitals brings, so the crystal may be unstable against one.", "The hull is built from a list of measured and predicted phases of these elements, in the same method. Most of those were relaxed by a learned potential and then loosely by DFT, which in a few left the potential's cell as it was.", "In our tests the cohesive energies of 22 transition metals missed by 0.4 eV per atom on average, and a compound carries its elements' errors in proportion.", "The states at the Fermi level are averaged over about 0.1 eV.", "The formation energy is relative to fcc Ag, α-Ga and fcc Al.", "Our list of phases has no other structure of this formula, so none was compared."], "values": {"formation_energy_eV_per_atom": 0.058, "energy_above_hull_meV_per_atom": 95, "cohesive_energy_eV_per_atom": 3.12, "band_gap_eV": 0.0, "states_at_fermi_level_per_eV_per_atom": 0.35, "unenhanced_sommerfeld_coefficient_mJ_per_K2_per_mol_of_atoms": 0.82, "density_g_per_cm3": 6.75, "volume_Å3_per_atom": 16.66, "magnetic_order": "none", "dimensions_of_bonding": 3, "is_polar": false, "nearest_neighbours_Å": {"Ag–Al": 2.75, "Ag–Ga": 2.8}, "neighbours": {"Ag": "5 Al (2 at 2.75 and 3 at 2.88 Å), 3 Ga (1 at 2.80 and 2 at 2.95 Å) and 4 Ag (2 at 2.92 and 2 at 2.94 Å) [anticuboctahedron]", "Ga": "9 Ag (3 at 2.80 and 6 at 2.95 Å) and 3 Al at 2.83 Å [anticuboctahedron]", "Al": "5 Ag (2 at 2.75 and 3 at 2.88 Å), 6 Al (2 at 2.81 and 4 at 2.91 Å) and 1 Ga at 2.83 Å [anticuboctahedron]"}, "lowest_mixture_of_other_formulas": [{"formula": "AgAl", "space_group": "Pmmn", "share_of_atoms": 0.857, "formation_energy_eV_per_atom": -0.043, "structure_is_from": "Alexandria"}, {"formula": "Ga", "share_of_atoms": 0.143}], "energy_above_that_mixture_meV_per_atom": 95}, "structure": {"cell": {"a": 7.459, "c": 4.84}, "sites": [["Ag", "6h", 0.4638, 0.0897, 0.25], ["Ga", "2c", "1/3", "2/3", 0.25], ["Al", "6h", 0.046, 0.8092, 0.25]], "relaxed_in": "r²SCAN", "before_relaxation": {"source": "a calculated one from the Alexandria database", "space_group": "P6_3/m", "cell": {"a": 7.409, "c": 5.098}, "sites": [["Ag", "6h", 0.4641, 0.0872, 0.25], ["Ga", "2c", "1/3", "2/3", 0.25], ["Al", "6h", 0.0433, 0.8079, 0.25]]}}, "notes_on_the_results": {"notes": ["No lower state came from starting with parallel spins."]}, "run_times": {"relaxation_and_ground_state": ["The learned potential PET-MAD, first guess at the structure, which DFT may not use (14 atoms): 9 s on 4 vCPUs (Intel Xeon).", "r²SCAN single point, 4 runs (14 atoms): from 6 s (200 k-points, light settings) to 14 s (200 k-points, spin-polarised, light settings) on 4 vCPUs (AMD EPYC), summing to 44 s.", "r²SCAN single point (14 atoms, 539 k-points): 7 s on 16 vCPUs (AMD EPYC).", "r²SCAN relaxation, 2 runs (14 atoms): 11 s (200 k-points, 8 steps) and 16 s (539 k-points, 6 steps) on 16 vCPUs (AMD EPYC).", "r²SCAN single point with band energies (14 atoms, 216 k-points, bands at 128 k-points): 10 s on 16 vCPUs (AMD EPYC).", "Together these used 15 vCPU-minutes."]}}